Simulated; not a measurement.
{"formula": "CaYCu2", "space_group": "Fm-3m", "property": "plasma frequency and Fermi velocity", "method": {"name": "r²SCAN", "program": "The DFT code and BoltzTraP2 26.3.1", "known_error": "In our tests on 28 metals, its plasma frequencies missed the measured ones by 13% in the median and were mostly too high, most of all in the magnets Fe and FeSn, at 1.7 and 2.6 times the measured."}, "notes": ["BoltzTraP2 interpolated the bands from 220 irreducible k-points. The sums over the Fermi surface are at 300 K, without spin–orbit coupling. The plasma frequency is Drude's, unscreened. All electrons are taken to have one mean free path λ, which isn't calculated. Correlations that make electrons heavier are left out."], "values": {"plasma_frequency_eV": 5.55, "rms_fermi_velocity_1e5_m_per_s": 5.71, "resistivity_times_mean_free_path_1e-16_ohm_m2": 9.65}, "structure": {"cell": {"a": 6.955}, "sites": [["Ca", "4a", 0, 0, 0], ["Y", "4b", 0.5, 0.5, 0.5], ["Cu", "8c", 0.25, 0.25, 0.25]], "relaxed_in": "r²SCAN", "starting_structure": "a calculated one from the Alexandria database"}, "ground_state": {"method": "r²SCAN", "program": "dft", "energy_above_hull_meV_per_atom": 91, "magnetic_order": "none"}, "notes_on_the_results": {"notes": ["On their own k-mesh, these sums have 0.76 states per eV and atom at the Fermi level."]}, "run_times": {"this_property": ["r²SCAN single point with band energies, 5 runs (4 atoms, 8×8×8 k-mesh): from 6 s (bands at 104 k-points) to 14 s (bands at 320 k-points) on 4 vCPUs (Intel Xeon), summing to 46 s.", "BoltzTraP2, band interpolation and Boltzmann transport, 3 runs (4 atoms, 3 bands): from 8 s (45 irreducible k-points) to 11 s (220 irreducible k-points) on 4 vCPUs (Intel Xeon), summing to 29 s.", "Together these used 5.0 vCPU-minutes."]}}